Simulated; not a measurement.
{"formula": "MgS", "space_group": "Fm-3m", "property": "the optical frequencies, with the atoms that move in each", "method": {"name": "lattice dynamics at Γ, starting from the crystal as relaxed in rVV10", "program": "VASP 6.6.1", "run_in": "rVV10", "as_run": ["VASP calculated the vibrations at Γ from displacements in rVV10, for the relaxed crystal."], "in_general": "The harmonic frequencies at the zone centre of the primitive cell are calculated in the ground state's own method and magnetic order, for a metal or an insulator. They leave out the longitudinal shift, anharmonicity and the rest of the zone, so they can't show that a crystal is stable. Against 15 or more crystals' measurements, r²SCAN's and HSE06's highest frequency was typically 2 or 3% off, more if soft. Our DFT code gives the force constants, or VASP the forces on displaced atoms, from which our own scripts take them. The scripts impose the crystal's symmetry and the acoustic sum rule, and find the modes."}, "notes": ["VASP calculated the vibrations at Γ from displacements in rVV10, for the relaxed crystal."], "structure": {"cell": {"a": 5.241}, "sites": [["Mg", "4a", 0, 0, 0], ["S", "4b", 0.5, 0.5, 0.5]], "relaxed_in": "rVV10", "starting_structure": "a measured one from the Crystallography Open Database"}, "values": {"lowest_optical_vibration_at_Γ_in_cm⁻¹": 216, "highest_vibration_at_Γ_without_the_longitudinal_shift_in_cm⁻¹": 216}, "notes_on_the_results": {"notes": ["Optical vibrations at Γ in cm⁻¹: 216 (×3). Its kinetic energy is 57% Mg and 43% S. In a polar crystal these are the transverse frequencies.", "Each element's frequency in cm⁻¹, if one of its atoms moved in every primitive cell, all in step, with the other atoms held, as a root mean square over sites and directions: Mg 163 and S 142. That leaves out the forces between an atom and its own copies, the nearest 3.7 Å away, so an atom that moved alone could be far faster. The root mean square of all the frequencies at Γ, with the three acoustic ones as zero, is 153 cm⁻¹."]}, "run_times": {"this_calculation": ["VASP, rVV10 forces in one displaced cell for Γ phonons, 4 runs (2 atoms, 6×6×6 k-mesh): 13 to 60 s each on 16 vCPUs, summing to 1.7 min."]}}